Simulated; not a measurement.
{"formula": "Ag2ScInO4", "space_group": "P-3m1", "property": "self-trapping of a carrier as a small polaron", "of": {"carrier": "electron"}, "method": {"name": "r²SCAN supercell at one k-point, searched from several distortions in PBEsol, with the carrier's self-interaction avoided by taking its energy from an orbital of the distorted, neutral cell and its forces from a run with a twentieth of it", "program": "VASP 6.6.1, with our DFT code for the permittivities", "known_error": "In 34 cases in oxides and halides, of which only three were free holes, it agreed with measurement on whether a carrier traps itself."}, "notes": ["A starting distortion around a single atom was calculated for Ag and In, and for no other element.", "Only a few of the crystal's bonds and sites were distorted, so a trap elsewhere isn't ruled out.", "The remaining notes are on the crystal's structure and ground state.", "r²SCAN puts Cu's and Ag's filled d levels too high, so such a compound's gap is typically 0.8 to 1.5 eV too narrow, and can close."], "values": {"trapping_energy_eV": 0.0}, "structure": {"cell": {"a": 3.243, "c": 12.524}, "sites": [["Ag", "2d", "1/3", "2/3", 0.246], ["Sc", "1a", 0, 0, 0], ["In", "1b", 0, 0, 0.5], ["O", "2d", "1/3", "2/3", 0.0805], ["O", "2d", "1/3", "2/3", 0.4126]], "relaxed_in": "r²SCAN", "starting_structure": "a calculated one from the Open Quantum Materials Database"}, "ground_state": {"method": "r²SCAN", "program": "our DFT code", "energy_above_hull_meV_per_atom": 3, "magnetic_order": "none"}, "notes_on_the_results": {"notes": ["The supercell has 72 atoms, and its images lie 9.7 Å apart. In that cell, at one mean-value k-point, away from Γ, VASP relaxed three starting distortions with PBEsol, in which none bound the electron, and then the likeliest of them with r²SCAN. In r²SCAN, at that k-point, the undistorted cell's lowest empty orbital is 38% on O, 34% on Ag and 25% on In, counting only what lies within spheres about the atoms, which would miss much of it if it is s-like.", "No self-trapped electron was found. From the likeliest starting structure it spread too far to count as localised in both functionals, even when the forces that it exerts on the atoms were artificially increased. So the trapping energy is given as 0. A large polaron, wider than the cell, isn't ruled out."]}, "run_times": {"this_property": ["Our DFT code, r²SCAN single point (8 atoms, 98 k-points): 7 s on 4 vCPUs (Intel Xeon).", "Our DFT code, r²SCAN DFPT Γ-point phonons, permittivity and Born charges with their ground state (8 atoms, 225 k-points, further k-points of its own for the field's response): 25 s on 16 vCPUs (AMD EPYC).", "pydefect, finite-size charge corrections: 2 s on 4 vCPUs (Intel Xeon)."]}}